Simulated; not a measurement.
{"formula": "YFeO3", "space_group": "Pnma", "property": "relaxed structure and ground state", "method": {"name": "PBE+D3", "program": "dft", "in_general": "The crystal is relaxed with density functional theory in a plane-wave PAW code, using PBE+D3, with spin. That is PBE, a GGA functional, with the D3(BJ) correction for dispersion forces. DFT starts from a learned potential's guess (PET-MAD or PET-OMat) where that lies near the starting structure, and from the starting structure too where the guess goes far. A few collinear magnetic orders are tried wherever a moment survives, and the relaxation keeps the starting symmetry unless such an order lowers it. All this is at 0 K, for perfectly ordered crystals, without zero-point energy, spin–orbit coupling or a Hubbard U."}, "values": {"volume_Å3_per_atom": 11.21, "density_g_per_cm3": 5.71, "formation_energy_eV_per_atom": -2.493, "band_gap_eV": 0.54, "least_direct_gap_eV": 0.54, "magnetic_order": "antiferromagnetic", "net_spin_moment_μB_per_formula_unit": 0.0, "largest_atomic_spin_moment_μB": 3.51}, "structure": {"cell": {"a": 5.629, "b": 7.585, "c": 5.252}, "sites": [["Y", "4c", 0.0731, 0.25, 0.4795], ["Fe", "4a", 0, 0, 0], ["O", "4c", 0.4597, 0.25, 0.6139], ["O", "8d", 0.1936, 0.558, 0.6916]], "relaxed_in": "PBE+D3", "starting_structure": "a measured one from the Crystallography Open Database", "before_relaxation": {"space_group": "Pnma", "cell": {"a": 5.588, "b": 7.595, "c": 5.274}, "sites": [["Y", "4c", 0.0685, 0.25, 0.4821], ["Fe", "4a", 0, 0, 0], ["O", "4c", 0.4603, 0.25, 0.6104], ["O", "8d", 0.1954, 0.5567, 0.6922]]}}, "measured": ["Measured at an unlisted temperature: a = 5.588 Å, b = 7.595 Å and c = 5.274 Å (Acta Crystallographica B, 1995; COD 2101386). The relaxed volume is 0.2% larger. In the measured cell, the relaxed fractional coordinates put every atom within 0.03 Å of its measured place."], "notes_on_the_results": {"notes": ["Relaxed YFeO₃: space group Pnma, 20 atoms in the primitive cell, 11.21 Å³ per atom, 5.71 g/cm³", "Neighbours: Y has 8 O at 2.23 to 2.68 Å [1 more O at 3.18 Å]. Fe has 6 O (4 at 2.00 and 2 at 2.04 Å) [FeO₆ octahedron]. O1 has 2 Fe at 2.00 Å (143° apart) and 2 Y at 2.23 and 2.29 Å. O2 has 2 Fe at 2.00 and 2.04 Å (144° apart) and 3 Y (1 at 2.28, 1 at 2.48 and 1 at 2.68 Å). The shortest Y–Fe distance is 3.06 Å, Y–Y 3.71 Å and Fe–Fe 3.79 Å.", "Formation energy: −2.493 eV per atom, from hcp Y (space group P6_3/mmc), ferromagnetic bcc Fe (space group Im-3m) and O₂ molecules.", "Magnetism: antiferromagnetic, with no net moment. Spins are opposed in all of the Fe–Fe pairs at 3.79 Å and in all at 3.85 Å. The spins form alternating (110) layers, 2.3 Å apart. The pairs that O bridges at over 140° are Fe–O–Fe at 3.79 Å (143°) and 3.85 Å (144°), all opposed. The moments within atomic spheres, whose radii are about 0.4 of each atom's shortest bond and so grow with it, are Fe ±3.51 μB.", "This is the lowest state found from 30 collinear starts. On one structure close to the final one, rougher runs with fewer k-points give the states these energies in meV per Fe, by the share of Fe–Fe pairs that are opposed: this order (all at 3.79 Å and all at 3.85 Å), −225; none at 3.79 Å and all at 3.85 Å, −131; half at 3.79 Å and half at 3.85 Å, −68; none at 3.79 Å and half at 3.85 Å, −54; parallel, 0. With each relaxed and with the full k-points, this state lies 164 meV per Fe below parallel spins. The list leaves out further states, from −43 up. In the list, the states at −131, −68, −54 and 0 are metals.", "Band gap (PBE+D3): 0.54 eV, direct, at the zone-boundary point k = (0, 0.5, 0.5). Here k is in the reciprocal axes of the conventional cell."]}, "run_times": {"this_calculation": ["PBE+D3 single point, 22 runs (20 atoms): from 4 s (96 k-points, light settings) to 43 s (96 k-points, spin-polarised, light settings) on 4 vCPUs, summing to 7.2 min.", "PBE+D3 single point, 19 runs (spin-polarised): from 9 s (40 atoms, 36 k-points, light settings) to 90 s (40 atoms, 48 k-points, light settings) on 16 vCPUs (AMD EPYC), summing to 6.5 min.", "PBE+D3 relaxation, 6 runs (20 atoms, spin-polarised): from 83 s (96 k-points, 7 steps) to 5.0 min (200 k-points, 10 steps) on 16 vCPUs, summing to 15 min.", "PBE+D3 single point with band energies, 2 runs (20 atoms, 180 k-points, spin-polarised): 14 s (bands at 28 k-points) and 23 s (bands at 166 k-points) on 16 vCPUs (AMD EPYC).", "s-dftd3, D3 dispersion energies at several volumes (20 atoms): 1 s on 4 vCPUs (AMD EPYC).", "Together these used 6.5 vCPU-hours."]}}